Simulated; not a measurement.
{"formula": "BaCa3Ga2", "space_group": "Cmmm", "property": "orbital make-up of the electronic states", "method": {"name": "r²SCAN, with Löwdin's projections of the states", "program": "our DFT code", "known_error": "In our tests on 61 crystals, our DFT code and VASP agreed within 0.05 eV on a centre and 1 point on a share nine times in ten, but another choice of orbitals often changes a share by 10 to 60% of itself, and typically moves a centre by 0.1 eV, or by 0.3 for an early metal's d and 0.7 for a metal's p."}, "notes": ["Our DFT code projects the states on free atoms' orbitals, made orthogonal by Löwdin's method, and our own script averages over energy, so counts and shares are approximate.", "A shell's centre is the mean energy of the middle 80% of its filled states, over all its element's atoms, and its marks are the means around their 10% and 90% points. Its count includes its share of the bonds, so a formally empty shell has one too.", "Energies are from the Fermi level, and states are counted down to −17 eV. A shell may have gaps between its marks, so its centre is a mean and needn't be a level. Weight in a distant band can pull a mark far out, and the centre too.", "Densities of states are of both spins, and are converged to about 5%, except beside narrow peaks and in dips. Those at the Fermi level are averaged over about 0.1 eV, so beside a steep edge they take in its tail.", "The rest of the states lies in shells that aren't named, such as most elements' outer s, or in no orbital, as between the atoms. Most metals' empty p shells aren't projected on, so their neighbours' counts and shares take in part of that weight.", "The empty d shells of Ba and Ca are projected on for the shares, and not for the counts.", "The d shells of Ba and Ca are wide enough to take in part of the neighbours' states, so their weight at the Fermi level can be too high.", "These states are calculated without spin–orbit coupling, which would split Ba 5p."], "caution": "The crystal's structure or ground state is in some doubt; see the notes after the results.", "structure": {"cell": {"a": 8.347, "b": 12.425, "c": 4.227}, "sites": [["Ba", "2a", 0, 0, 0], ["Ca", "2c", 0.5, 0, 0.5], ["Ca", "4f", 0.25, 0.25, 0.5], ["Ga", "4i", 0, 0.3064, 0]], "relaxed_in": "r²SCAN", "starting_structure": "a calculated one from the Alexandria database"}, "values": {"filled_shells": {"Ba 5p": {"electrons_per_atom": 6.0, "centre_eV": -14.56, "lower_mark_eV": -14.8, "upper_mark_eV": -14.5}, "Ga 4s": {"electrons_per_atom": 1.7, "centre_eV": -5.79, "lower_mark_eV": -6.5, "upper_mark_eV": -3.4}, "Ga 4p": {"electrons_per_atom": 3.2, "centre_eV": -1.05, "lower_mark_eV": -2.1, "upper_mark_eV": -0.2}}, "states_at_the_fermi_level_per_eV_per_atom": 0.78, "mean_states_per_eV_per_atom_in_ranges_from_the_fermi_level": {"−1.5 to 0 eV": 0.76, "−0.3 to 0 eV": 0.88, "0 to 0.3 eV": 0.91, "0 to 1.5 eV": 0.84}, "shares_at_the_fermi_level_percent": {"Ga 4p": 42, "Ca 3d": 31, "Ba 5d": 18, "Ga 4s": 1, "the rest": 9}, "states_at_the_fermi_level_per_eV_per_atom_of_its_element": {"Ba 5d": 0.84, "Ca 3d": 0.48, "Ga 4s": 0.015, "Ga 4p": 0.99}}, "ground_state": {"method": "r²SCAN", "program": "our DFT code", "energy_above_hull_meV_per_atom": 157, "magnetic_order": "antiferromagnetic"}, "notes_on_the_results": {"notes": ["Within 1.5 eV of the Fermi level the density of states, per eV and atom and averaged over about 0.1 eV, is highest (1.15) at +0.50 eV. It stays above half of that from −0.83 to +1.28 eV. Within 1.5 eV of the Fermi level it is lowest (0.50) at −0.95 eV.", "The remaining notes are on the crystal's structure and ground state.", "The crystal's relaxation began in space group P6/mmm with 6 atoms in the primitive cell, and didn't keep that symmetry.", "DFT often gives a metal weak moments that the real one lacks, so this one's may not be real."]}, "run_times": {"this_property": ["Our DFT code, r²SCAN single point with density of states, 4 runs (12 atoms, 135 k-points, 768-point k-mesh for the density of states, spin-polarised): 69 s to 1.8 min each on 16 vCPUs (AMD EPYC), summing to 5.7 min.", "Of these, the runs added for the analysis of the shells (methods run: r²SCAN) used 43 vCPU-minutes.", "Of these, the runs added for the analysis of the Fermi level (methods run: r²SCAN) used 48 vCPU-minutes.", "A calculation may also rest on runs that weren't added for it."]}}